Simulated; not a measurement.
{"formula": "C16H15N3O2", "space_group": "Cc", "property": "Bader charges", "method": {"name": "r²SCAN+rVV10, with Bader's analysis of the density", "program": "our DFT code", "known_error": "In our tests on over 100 crystals, our DFT code's and VASP's mean charges of an element differed by 0.01 e in the median, and by about 0.3 e at most, in perchlorates, where our DFT code's match a calculation with all the electrons."}, "notes": ["Sites are numbered by element in the order of the structure's list, and are given only where an element's atoms differ by 0.05 e or more.", "A Bader charge is not an oxidation state: in a salt it's usually smaller, and in an alloy it also counts how the atoms share the space.", "Our own script averages the atoms' charges, and gives any maximum of the density on a bond between two like atoms of a non-metal or metalloid to those atoms.", "The remaining notes are on the crystal's structure and ground state.", "In a crystal of molecules, the gap in r²SCAN+rVV10 was typically 35 to 45% narrower than by G₀W₀ in our tests."], "values": {"mean_charges_e": {"C": 0.18, "H": 0.07, "O": -1.17, "N": -0.55}, "charges_of_unlike_sites_e": {"C1": 0.46, "C2": 0.47, "C3": -0.03, "C4": -0.03, "C5": -0.02, "C6": -0.02, "C7": 0.02, "C8": 0.48, "C9": 0.38, "C10": 0.35, "C11": 0.0, "C12": 0.0, "C13": -0.02, "C14": -0.02, "C15": 0.5, "C16": 0.45, "H1": 0.04, "H2": 0.05, "H3": 0.07, "H4": 0.09, "H5": 0.08, "H6": 0.16, "H7": 0.09, "H8": 0.1, "H9": 0.08, "H10": 0.06, "H11": 0.04, "H12": 0.04, "H13": 0.07, "H14": 0.05, "H15": 0.04, "N1": -0.62, "N2": -0.12, "N3": -0.92}, "mean_basin_volumes_Å3": {"C": 9.8, "H": 5.8, "O": 13.7, "N": 12.8}}, "structure": {"cell": {"a": 31.175, "b": 5.71, "c": 7.027, "beta": 96.7}, "sites": [["C", "4a", 0, 0.0377, 0], ["C", "4a", 0.0585, 0.2144, 0.4472], ["C", "4a", 0.0696, 0.4287, 0.3713], ["C", "4a", 0.0897, 0.0409, 0.4862], ["C", "4a", 0.1117, 0.4716, 0.3387], ["C", "4a", 0.132, 0.0856, 0.4528], ["C", "4a", 0.1437, 0.3009, 0.3799], ["C", "4a", 0.1878, 0.3523, 0.3454], ["C", "4a", 0.2217, 0.2046, 0.3193], ["C", "4a", 0.2978, 0.2985, 0.262], ["C", "4a", 0.3086, 0.0836, 0.1878], ["C", "4a", 0.3295, 0.4685, 0.3073], ["C", "4a", 0.3511, 0.0383, 0.1565], ["C", "4a", 0.3715, 0.4242, 0.2744], ["C", "4a", 0.3825, 0.2104, 0.197], ["C", "4a", 0.4413, 0.0413, 0.6462], ["H", "4a", 0.0177, 0.1302, 0.1205], ["H", "4a", 0.0447, 0.4404, 0.8374], ["H", "4a", 0.0819, 0.1267, 0.0454], ["H", "4a", 0.1202, 0.3629, 0.7779], ["H", "4a", 0.1562, 0.0501, 0.9846], ["H", "4a", 0.2244, 0.0161, 0.3174], ["H", "4a", 0.2841, 0.0502, 0.6547], ["H", "4a", 0.3209, 0.3674, 0.8698], ["H", "4a", 0.3588, 0.1293, 0.5972], ["H", "4a", 0.3965, 0.4463, 0.8104], ["H", "4a", 0.4239, 0.1349, 0.5259], ["H", "4a", 0.4401, 0.141, 0.7784], ["H", "4a", 0.4748, 0.0168, 0.6206], ["H", "4a", 0.4665, 0.5151, 0.026], ["H", "4a", 0.5014, 0.3614, 0.3685], ["O", "4a", 0.0162, 0.1928, 0.4796], ["O", "4a", 0.4246, 0.1889, 0.1654], ["N", "4a", 0.2021, 0.4227, 0.8339], ["N", "4a", 0.2424, 0.4233, 0.8028], ["N", "4a", 0.2549, 0.3502, 0.294]], "relaxed_in": "r²SCAN+rVV10", "starting_structure": "a measured one from the Crystallography Open Database"}, "ground_state": {"method": "r²SCAN+rVV10", "program": "our DFT code", "energy_above_hull_meV_per_atom": 251, "magnetic_order": "none"}, "notes_on_the_results": {"notes": ["The remaining notes are on the crystal's structure and ground state.", "Its volume ends 8% smaller and its cell's c ends 8% shorter than in the measured structure from which it began. The calculation leaves out thermal and zero-point expansion."]}, "run_times": {"this_property": ["Our DFT code, r²SCAN+rVV10 single point with Bader charges (72 atoms, 64 k-points): 37 s on 16 vCPUs (AMD EPYC)."]}}